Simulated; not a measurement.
{"formula": "Y2VPt9", "space_group": "P4/mmm", "property": "altermagnetism and spin splitting", "method": {"name": "r²SCAN", "program": "dft", "known_error": "Its classing of a given order agreed with a second analysis for all 137 antiferromagnets in our tests, so it is as sure as the calculated order and structure."}, "notes": ["The values leave out spin–orbit coupling.", "The remaining notes are on the crystal's structure and ground state.", "r²SCAN can give a metal moments that are too large, or that the real one lacks, and can choose the wrong order."], "values": {"is_altermagnet": false, "largest_spin_moment_within_a_sphere_μB": 1.35}, "structure": {"cell": {"a": 4.026, "c": 12.123}, "sites": [["Y", "2g", 0, 0, 0.3295], ["V", "1a", 0, 0, 0], ["Pt", "1c", 0.5, 0.5, 0], ["Pt", "2e", 0, 0.5, 0.5], ["Pt", "2h", 0.5, 0.5, 0.3261], ["Pt", "4i", 0, 0.5, 0.1519]], "relaxed_in": "r²SCAN", "starting_structure": "a calculated one from the Alexandria database"}, "ground_state": {"method": "r²SCAN", "program": "dft", "energy_above_hull_meV_per_atom": 12, "magnetic_order": "antiferromagnetic"}, "notes_on_the_results": {"notes": ["In the calculated order, spins are parallel out to 12.08 Å, and opposed in all of the V–V pairs at 12.12 Å and in none at 12.73 Å. The real crystal's pattern can be another.", "It isn't an altermagnet, since a translation takes one spin's atoms to the other's, which makes the two spins' bands the same at every k-point. None of the orders that were searched is one."]}}